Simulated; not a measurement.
{"property": "capture of carriers at a defect's level", "host": "monoclinic HfO₂", "formula": "HfO2", "space_group": "P2_1/c", "defect": "C on a site of O next to S on a site of O", "symbol": "C_O–S_O", "level": "(+2/+1)", "lies_on": "site 2 of O's 2 kinds (3 Hf at a mean 2.08 Å in the crystal) and site 2 of O's 2 kinds (3 Hf at a mean 2.08 Å in the crystal)", "method": "Every value is calculated by DFT, and not measured, in our plane-wave PAW DFT code. Each is under its method's name: the screened hybrid HSE06; DD-r²SCAN, which is r²SCAN with a share of 1/ε∞ = 0.22 of unscreened exact exchange; the middle-range hybrid HISS; or plain r²SCAN, whose gap is too narrow. The cell has 144 sites, on r²SCAN's lattice, with one mean-value k-point and smooth cutoffs centred on 510 eV (HSE06 and HISS) and 540 eV (DD-r²SCAN and r²SCAN). Each charge's start came from a search of many sites, shapes and spins in r²SCAN and HSE06, on an earlier build. HSE06 relaxed those starts. To find two states that a downhill path joins, one charge's structure is then given the other charge and relaxed. Each method relaxed both states at those spins, and followed each along the line through the minima, with closed shells kept unpolarised. Lower electronic states were searched for at both minima's structures, and not at the other points. The points take a looser SCF tolerance than the default, which moved a test's energy by under 0.2 meV. Where the carrier leaves its orbital on the defect, the difference of the two curves is extended as a straight line. Levels have Kumagai and Oba's correction (Phys. Rev. B 89, 195205), and count from that method's own band edges. The ions beyond the cell are added, as a second vibration that a point charge displaces, to the relaxation energies, Huang–Rhys factors, light, barriers and cross-sections. Cross-sections follow Alkauskas, Yan and Van de Walle (Phys. Rev. B 90, 075202), on each method's anharmonic curves. All take HSE06's electron–phonon coupling with the bands within 26 meV of the edge, uncorrected for the cell's charge, and a point charge's Sommerfeld factor at HSE06's harmonic mean mass. That analysis is by our own code. There is no spin–orbit coupling, dispersion term, vibrational entropy or narrowing of the gap by vibrations.", "lab_check": {"result": "This kind missed most of the marks that were set before it was compared with measurements. Only its levels passed. The figures are HSE06's, mostly for Si, Ge and GaN, and no gate oxide or silicon nitride was checked.", "levels": "Passed in HSE06 and DD-r²SCAN, and missed in the other two. 55 of 57 were found, and missed by 0.13 eV on average (10% of the gap), and by up to 0.67. DD-r²SCAN's missed by 0.13, HISS's by 0.18 and r²SCAN's by 0.28. Differences within a host missed by 0.14 eV, which is 90% of their mean size, though those over 0.2 eV had the right sign in 93% of pairs. The only three in oxides (Ga₂O₃ and ZnO) were all about 0.4 eV too shallow (34 to 71% of their depth). HSE06's gaps of GaN and AlN are 8% too narrow, and the other hybrids' 5 to 16% too wide. Oxides' gaps may be further off.", "relaxation_energies": "Missed. 20 were too large by 0.17 eV on average (53% of the measured mean), as an offset and not a factor, and the other hybrids' were larger still. In GaN about 0.07 eV of that comes from how the measured ones are defined. Changes within a host were good to 28%, and those over 0.1 eV had the right sign in 96% of pairs. Ten phonon energies were 37% too low, largely as they leave out the ions beyond the cell.", "light": "Missed. All 16 energies were too low, by 0.45 eV on average (17%; DD-r²SCAN's missed by 12% and HISS's by 11%) and by up to 1.3 in ZnO, though changes over 0.2 eV within a host all had the right sign. Ten widths in GaN were within 11% on average, but their order was unreliable.", "cross_sections": "Missed badly. 30 of 44 got a value. The 16 that release under three times their relaxation energy were off by a median factor of 10, and by up to 10⁵. The other 14 were off by a median factor of about 6,000, and by up to 10¹⁰ or more, nearly all too low, as were all 7 at attractive centres.", "barriers": "Missed. The cross-sections' own had a value for only 11, which missed by 0.02 eV on average, or as much as their size. Of the 16 classical barriers on the curves, 8 were under 0.1 eV, and the rest were 0.12 to 2.3 eV. So a high barrier or a small cross-section here doesn't show that the real capture is slow."}, "known_error": "A random sample, of 69 levels of 25 defects, was repeated in HSE06 in a cell about twice as large, at one k-point. In gaps over 2 eV the levels moved by 0.3% of the gap on average, the relaxation energies by 1.5% of their mean and the barriers by 5% of theirs. In narrower gaps those were 1.3%, 7% and 27%, the last mostly in a few cases. Cross-sections typically moved under twofold, but at worst by over 10⁵ (in Ge). By the later, fuller set of those repeats, about one in nine distances between the minima, and one in seven Huang–Rhys factors, moved by 10% or more. Searching 26 crossings in all coordinates changed their barriers by about 20% of their mean, and lowered 5 by over 0.1 eV. In a small cell, VASP's HSE06 repeated 172 sums of the two relaxation energies to 0.3% of their mean in the wider gaps, and to 0.5% in the narrower. In one more it ended in another electronic state, and was 55% higher. A barrier that rests on an extended curve is rough. Searching 61 defects again, with three times the random moves, found a lower state at 7 of their 183 stable charges (4%).", "definitions": "Q is the mass-weighted distance along the straight line from the higher charge's minimum (x = 0) to the lower's (x = 1). A charge's relaxation energy is its energy at the other's structure above its own minimum. Its phonon energy is from the cell's curvature along Q about that minimum, and its Huang–Rhys factor counts the phonons in its relaxation. A barrier on the curves is the least classical energy at which the two states meet, with the carrier at its band's edge. Tunnelling or a crossing off the line can make a real activation energy far lower, and a repulsive centre's field adds to it. Marcus's is (released − λ)²/4λ, for the mean relaxation energy λ, where the two are within twofold. A capture is inverted if it releases more than the final charge's relaxation energy. Light's energies are vertical ones, between the level and that band's edge. They're given where they lie in the gap and both charges keep the carrier on the defect, and don't show that it glows. A width is at half height, for a Gaussian. It takes one vibration along the line for all those in the cell, and so is narrower than they would give wherever soft and stiff ones both take part. A cross-section is for direct capture by many phonons alone, into one final structure, and is the coefficient over √(3kT/m), with the density-of-states mass. It leaves out capture through excited or hydrogen-like states, other vibrations, Auger capture and light, so a real one can be far larger. The carrier is taken to be in its band, though many oxides trap holes by themselves. A host's atom between the sites, with an empty site beside it, has sometimes just swung aside by about 1 Å, with its bonds whole. A small v is a vacancy.", "notes_with_values_in_HSE06_unless_they_name_another_method": ["In this host HSE06 traps a hole with no defect, about 0.11 eV from its band's edge. So a defect binds one only by as much as its level is deeper than that.", "Some of these results are doubtful; see the notes after them."], "band_gap_eV": {"HSE06": 5.72, "DD-r²SCAN": 6.58, "HISS": 6.58, "r²SCAN": 4.59}, "level_above_valence_band_eV": {"HSE06": 4.05, "DD-r²SCAN": 4.38, "HISS": 4.6, "r²SCAN": 3.16}, "distance_between_the_minima_u½Å": {"HSE06": 3.98, "DD-r²SCAN": 3.96, "HISS": 3.95, "r²SCAN": 4.02}, "longest_move_of_an_atom_Å": {"HSE06": 0.6, "DD-r²SCAN": 0.59, "HISS": 0.59, "r²SCAN": 0.61}, "part_of_each_relaxation_energy_from_ions_beyond_the_cell_eV": 0.28, "states": [{"charge": 2, "net_spin_μB": 0, "structure_in_HSE06": "One S lies between the sites, with 1 C at 1.83 Å, 4 Hf at 2.41 to 2.93 Å and 7 O at 2.56 to 3.04 Å. One C lies 0.85 Å from a 3-fold site of O, with 1 O at 1.49 Å, 1 S at 1.83 Å and 2 Hf at 2.16 to 2.30 Å. A 3-fold site of O is empty, 1.01 Å from the S and 2.37 Å from the C. Those two atoms are 1.83 Å apart. Only an atom's twelve nearest neighbours are counted, and others may be as near as the last.", "relaxation_energy_eV": {"HSE06": 2.11, "DD-r²SCAN": 2.14, "HISS": 2.2, "r²SCAN": 2.0}, "phonon_energy_meV": {"HSE06": 49, "DD-r²SCAN": 49, "HISS": 52, "r²SCAN": 46}, "Huang_Rhys_factor": {"HSE06": 41.0, "DD-r²SCAN": 41.0, "HISS": 40.0, "r²SCAN": 41.0}}, {"charge": 1, "net_spin_μB": 1, "structure_in_HSE06": "One S lies 0.81 Å from a 3-fold site of O, with 4 Hf at 2.42 to 2.96 Å, 1 C at 2.58 Å and 7 O at 2.68 to 3.03 Å. One C lies between the sites, with 1 O at 1.47 Å and 3 Hf at 2.21 to 2.68 Å. A 3-fold site of O is empty, 2.28 Å from the S and 1.16 Å from the C. Those two atoms are 2.58 Å apart. Only an atom's twelve nearest neighbours are counted, and others may be as near as the last.", "relaxation_energy_eV": {"HSE06": 1.42, "DD-r²SCAN": 1.59, "HISS": 1.65, "r²SCAN": 1.34}, "phonon_energy_meV": {"HSE06": 33, "DD-r²SCAN": 34, "HISS": 35, "r²SCAN": 32}, "Huang_Rhys_factor": {"HSE06": 38.0, "DD-r²SCAN": 42.0, "HISS": 42.0, "r²SCAN": 36.0}}], "electron_capture": {"reaction": "C_O–S_O(+2) + e⁻ → C_O–S_O(+1)", "centre": "attractive", "energy_released_eV": {"HSE06": 1.67, "DD-r²SCAN": 2.2, "HISS": 1.97, "r²SCAN": 1.43}, "barrier_on_the_curves_eV": {"HSE06": 0.04, "HISS": 0.06, "r²SCAN": 0.0}, "Marcus's_barrier_eV": {"HSE06": 0.0, "DD-r²SCAN": 0.02, "HISS": 0.0, "r²SCAN": 0.01}, "emitted_light_eV": {"HSE06": 0.26, "DD-r²SCAN": 0.61, "HISS": 0.33, "r²SCAN": 0.09}, "its_width_at_0_K_eV": {"DD-r²SCAN": 0.42}, "absorbed_light_that_frees_the_carrier_eV": {"HSE06": 3.79, "DD-r²SCAN": 4.35, "HISS": 4.17, "r²SCAN": 3.42}, "doubts_on_the_cross_section": "A value over 2.7e-14 cm² passes what s-wave scattering allows at 300 K, so it only shows that the capture is very fast.", "direct_multiphonon_cross_section_at_300_K_cm²": {"HSE06": 6.7e-14, "DD-r²SCAN": 2.4e-15, "HISS": 4.1e-14, "r²SCAN": 1.6e-13}, "its_range_among_the_hybrids_in_decades": 1.4, "in_HSE06": {"coupling_eV_per_u½Å": 0.012, "coupling_taken_at": "C_O–S_O(+1)", "Sommerfeld_factor_at_300_K": 21.0, "coefficient_at_300_K_cm³_per_s": 6.3e-07, "cross_section_cm²": {"150 K": 1.3e-13, "450 K": 4.7e-14}, "its_activation_energy_near_300_K_eV": -0.02}}, "hole_capture": {"reaction": "C_O–S_O(+1) + h⁺ → C_O–S_O(+2)", "centre": "repulsive", "energy_released_eV": {"HSE06": 4.05, "DD-r²SCAN": 4.38, "HISS": 4.6, "r²SCAN": 3.16}, "barrier_rests_on_an_extended_curve_in": "HSE06, DD-r²SCAN, HISS and r²SCAN", "Marcus's_barrier_eV": {"HSE06": 0.74, "DD-r²SCAN": 0.84, "HISS": 0.94, "r²SCAN": 0.33}, "emitted_light_eV": {"HSE06": 1.93, "DD-r²SCAN": 2.23, "HISS": 2.41, "r²SCAN": 1.16}, "its_width_at_0_K_eV": {"HSE06": 0.58, "DD-r²SCAN": 0.58, "HISS": 0.58, "r²SCAN": 0.56}, "absorbed_light_that_frees_the_carrier_eV": {"HSE06": 5.46, "DD-r²SCAN": 5.97, "HISS": 6.25, "r²SCAN": 4.5}, "direct_multiphonon_cross_section_at_300_K_cm²": {"HSE06": 2e-24, "DD-r²SCAN": "under 1e-24", "HISS": "under 1e-24", "r²SCAN": 1e-19}, "in_HSE06": {"coupling_eV_per_u½Å": 0.05, "coupling_taken_at": "C_O–S_O(+2)", "Sommerfeld_factor_at_300_K": 0.0014, "coefficient_at_300_K_cm³_per_s": 1.3e-17, "cross_section_cm²": {"150 K": "under 1e-24", "450 K": 8.6e-23}}}, "agreement_between_methods": {"the_level_lies": {"in the gap's upper half": "HSE06, DD-r²SCAN, HISS and r²SCAN"}, "the_lower_barrier_on_the_curves_is": {"the electron's": "HSE06, DD-r²SCAN, HISS and r²SCAN"}, "the_electron's_capture_is": {"inverted": "HSE06, DD-r²SCAN, HISS and r²SCAN"}, "the_hole's_capture_is": {"inverted": "HSE06, DD-r²SCAN, HISS and r²SCAN"}, "range_of_λ_among_the_hybrids_as_percent_of_its_mean": 8}, "atoms_in_HSE06": {"orbital_that_takes_the_carrier": "By Löwdin's projections at x = 0.5 and one k-point, which can make like atoms differ, it has 41% on C1 (mostly p), 15% on S1 (mostly p), 10% on Hf3 (mostly d) and 5% on Hf6 (mostly d), and 2% on the half of the atoms that is furthest from the defect.", "bonds_and_near_distances_that_change_most_Å_from_+2_to_+1": ["S1–C1 1.831 → 2.581", "Hf6–C1 3.224 → 2.679", "Hf3–S1 2.623 → 2.436", "Hf5–C1 3.026 → 3.204", "Hf2–C1 2.987 → 3.151", "Hf1–O8 3.009 → 3.160"], "columns": "atom | place at x = 0, in Å from the defect's middle | move to x = 1, in Å | moments at x = 0 and 1, in μB | Bader charges likewise", "nearest_atoms": ["S1 | -0.26 0.32 0.42 | -0.08 0.20 -0.10 | 0.00 0.08 | -0.80 -1.16", "C1 | 0.38 -1.31 -0.12 | 0.25 -0.43 -0.34 | 0.00 0.51 | -0.45 -0.58", "O1 | 0.68 -1.01 -1.55 | 0.07 0.09 -0.11 | 0.00 0.07 | -1.24 -1.27", "Hf1 | 2.10 -0.02 0.04 | -0.10 -0.05 -0.04 | 0.00 0.03 | 2.51 2.51", "Hf2 | -0.96 0.31 -2.24 | -0.01 0.02 0.03 | 0.00 0.02 | 2.73 2.71", "Hf3 | -1.42 2.67 0.50 | 0.00 0.03 0.01 | 0.00 0.04 | 2.72 2.68", "Hf4 | -1.39 -2.72 0.32 | 0.08 0.04 -0.05 | 0.00 0.04 | 2.70 2.69", "O2 | -2.33 1.51 -1.21 | -0.07 0.01 -0.01 | 0.00 0.00 | -1.41 -1.40", "O3 | -2.08 -1.24 -1.07 | 0.01 0.01 -0.01 | 0.00 0.00 | -1.39 -1.39", "O5 | -0.68 2.06 2.44 | -0.04 0.07 0.10 | 0.00 0.00 | -1.35 -1.36", "O6 | 0.44 3.47 0.62 | -0.02 0.07 0.05 | 0.00 0.00 | -1.36 -1.36", "O7 | -0.13 -4.19 -0.33 | -0.08 -0.16 0.07 | 0.00 0.02 | -1.35 -1.34", "Hf5 | 1.23 -2.29 2.61 | 0.01 0.00 0.03 | 0.00 0.01 | 2.76 2.75", "Hf6 | 2.08 -2.32 -2.66 | -0.01 -0.02 0.04 | 0.00 0.08 | 2.79 2.76"]}, "curves_in_HSE06": {"columns": "x | Q in u½Å | the cell's energy in eV above its own minimum, of C_O–S_O(+2) | of C_O–S_O(+1). Brackets mark a point that the curve leaves out, as one charge's electrons are changing their state there or before it, and a dash one that wasn't obtained.", "points": ["-0.55 | -2.17 | 2.671 | –", "-0.44 | -1.74 | 1.459 | –", "-0.32 | -1.26 | 0.643 | (2.079)", "-0.21 | -0.85 | 0.251 | 1.624", "0.00 | 0.00 | 0.000 | 1.134", "0.17 | 0.66 | 0.095 | 0.899", "0.33 | 1.33 | 0.316 | 0.660", "0.50 | 1.99 | 0.610 | 0.415", "0.67 | 2.65 | 0.959 | 0.201", "0.83 | 3.31 | 1.361 | 0.054", "1.00 | 3.98 | 1.828 | 0.000", "1.27 | 5.06 | 2.757 | 0.165", "1.51 | 6.02 | (3.690) | 0.613", "1.77 | 7.04 | (4.619) | 1.246", "2.27 | 9.02 | – | 3.294"]}, "host_crystal": {"primitive_cell_Å": ["5.1136 0.0000 -0.0068", "0.0000 5.1816 0.0000", "-0.8647 0.0000 5.2237"], "supercell_matrix": [[-1, 2, -1], [1, 2, 1], [2, -1, -1]], "nearest_image_Å": 12.4, "means_over_directions_in_r²SCAN": {"optical_permittivity": 4.55, "static_permittivity": 17.6, "mean_longitudinal_optical_phonon_meV": 83}, "masses_of_one_band_and_valley_in_HSE06": {"electron": {"density_of_states": 1.6, "harmonic_mean": 1.3}, "hole": {"density_of_states": 3.1, "harmonic_mean": 2.7}}}, "notes_on_the_results": {"notes_with_values_in_HSE06_unless_they_name_another_method": ["In C_O–S_O(+2), S has left its site.", "At the other charge's structure C_O–S_O(+2) has a lower electronic state than the one whose values are given: by 0.10 eV in DD-r²SCAN (net spin 0 μB) and 0.06 eV in r²SCAN (net spin 0 μB).", "This C_O–S_O(+1) lies 1.39 eV above the lowest that was found at that charge, and so is metastable. The level between the two charges' lowest states is at 2.65 eV from the valence band's edge.", "In C_O–S_O(+1), C has left its site.", "In HSE06, DD-r²SCAN and HISS the carrier moves to other atoms on the way to the conduction band, and the curves follow it. Its first orbital might give a lower barrier.", "In HSE06 and r²SCAN an atom moves by over 0.6 Å, so one straight vibration describes the change only roughly."]}, "run_times": ["HSE06 relaxation and search for lower electronic states in our DFT code, 4 runs (144 atoms): 33 to 47 s each on one H100.", "HSE06 in our DFT code: both charges' relaxations, the points of both curves, and the searches for lower electronic states (144 atoms): 311 s on one H100.", "HSE06 relaxation of the perfect supercell, and band edges in the primitive cell, in our DFT code (144 atoms): 19 s on one H200.", "HSE06 electron–phonon couplings with the band edges in our DFT code (144 atoms): 174 s on one H100.", "DD-r²SCAN in our DFT code: both charges' relaxations, the points of both curves, and the searches for lower electronic states (144 atoms): 455 s on one H100.", "DD-r²SCAN relaxation of the perfect supercell, and band edges in the primitive cell, in our DFT code (144 atoms): 17 s on one H200.", "HISS in our DFT code: both charges' relaxations, the points of both curves, and the searches for lower electronic states (144 atoms): 365 s on one H100.", "HISS relaxation of the perfect supercell, and band edges in the primitive cell, in our DFT code (144 atoms): 49 s on one H200.", "r²SCAN in our DFT code: both charges' relaxations, the points of both curves, and the searches for lower electronic states (144 atoms): 1,516 s on 32 vCPUs (AMD EPYC 9755).", "r²SCAN relaxation of the perfect supercell, and band edges in the primitive cell, in our DFT code (144 atoms): 20 s on 32 vCPUs (AMD EPYC)."]}